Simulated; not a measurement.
{"formula": "Co3Ru", "space_group": "P-6m2", "property": "phonon spectrum", "method": {"name": "harmonic phonons by finite displacements in r²SCAN", "program": "13 for the dynamical matrices, with our own scripts for the force constants, their interpolation and the sums", "known_error": "In our tests on crystals that r²SCAN makes magnetic metals, the highest optical frequency at Γ, without any longitudinal shift, was typically 4% from the measured one and at worst 19% (12 crystals), but it gave a stable ferromagnet (hcp Co) a large imaginary mode in two programs. Those tests had phonopy's usual interpolation, and not this one, which hasn't been tested against measurement. It's least sure for the softest sound waves, which it can make too stiff or too soft, and so for the displacements, above all in layers, chains or molecules."}, "notes": ["The force constants are from frozen waves at 8 distinct wavevectors, on a superlattice that is at least 10 Å across. One 10.5 Å across wasn't run, since it might have passed our limits on one calculation's memory, time or number of runs.", "The electrons are smeared by 0.15 eV, which weakens any anomaly that comes from the Fermi surface.", "The sums over the modes are given whether or not the crystal survives to each temperature, and leave out anharmonicity, thermal expansion, the electrons' part and the spins' part.", "The k-points can move a metal's low modes far: in our tests a denser mesh raised one by half in one metal, and made a large imaginary one real in another.", "An instability that the Fermi surface causes between the calculated wavevectors could be missed, as could a weak one to a uniform strain.", "The Debye temperature is that of a Debye spectrum with the same mean frequency, and can lie far from the usual one, which rests on the sound waves.", "The remaining notes are on the crystal's structure and ground state.", "r²SCAN puts the magnetic metals Cr, Fe and Co too low in energy beside many of their compounds, so one that has been made can seem unstable, most of all where that element is among its competing phases.", "r²SCAN can give a metal moments that are too large, or that the real one lacks, and can choose the wrong order."], "caution": "The crystal's structure or ground state is in some doubt; see the notes after the results.", "values": {"has_imaginary_modes": false, "highest_frequency_cm-1": 282, "optical_frequencies_at_gamma_cm-1": [99, 99, 105, 105, 158, 158, 171, 234, 252], "frequencies_at_zone_boundary_cm-1": {"A": [54, 54, 71, 71, 121, 122, 122, 142, 150, 150, 246, 275], "M": [105, 125, 160, 165, 175, 180, 199, 219, 230, 245, 247, 270], "L": [116, 138, 139, 145, 179, 193, 198, 207, 240, 240, 258, 264]}, "dispersion_cm-1": {"(ζ, 0, 0)": {"ζ = 0": [0, 0, 0, 99, 99, 105, 105, 158, 158, 171, 234, 252], "ζ = 1/8*": [59, 68, 109, 113, 126, 130, 140, 170, 189, 191, 228, 255], "ζ = 1/4": [105, 106, 138, 147, 155, 162, 189, 194, 217, 223, 223, 277], "ζ = 3/8*": [118, 123, 150, 157, 171, 180, 197, 215, 224, 240, 241, 279], "ζ = 1/2": [105, 125, 160, 165, 175, 180, 199, 219, 230, 245, 247, 270]}, "(ζ, ζ, 0)": {"ζ = 0": [0, 0, 0, 99, 99, 105, 105, 158, 158, 171, 234, 252], "ζ = 1/6*": [117, 120, 140, 152, 174, 174, 191, 214, 218, 224, 225, 275], "ζ = 1/4": [95, 145, 162, 170, 189, 201, 214, 223, 224, 234, 247, 268], "ζ = 1/3*": [75, 150, 174, 175, 209, 215, 216, 218, 221, 231, 256, 264], "ζ = 1/2": [105, 125, 160, 165, 175, 180, 199, 219, 230, 245, 247, 270]}, "(0, 0, ζ)": {"ζ = 0": [0, 0, 0, 99, 99, 105, 105, 158, 158, 171, 234, 252], "ζ = 1/8*": [17, 17, 36, 94, 94, 109, 109, 157, 157, 174, 228, 259], "ζ = 1/4*": [33, 33, 70, 85, 85, 115, 115, 155, 155, 172, 230, 268], "ζ = 3/8*": [47, 47, 76, 76, 101, 120, 120, 152, 152, 157, 240, 273], "ζ = 1/2": [54, 54, 71, 71, 121, 122, 122, 142, 150, 150, 246, 275]}}, "density_of_states": {"bin_width_cm-1": 20, "percent_of_modes": [0, 0, 0, 1, 4, 8, 9, 12, 12, 13, 12, 14, 8, 8, 0]}, "mean_frequency_cm-1": 185, "mean_frequency_by_element_cm-1": {"Co": 184, "Ru": 189}, "debye_temperature_of_the_mean_frequency_K": 356, "widest_gap_cm-1": 0, "zero_point_energy_meV_per_atom": 34.5, "vibrational_free_energy_meV_per_atom": {"50 K": 34, "100 K": 32, "200 K": 17, "298 K": -9, "600 K": -131, "1000 K": -352}, "vibrational_entropy_J_per_K_mol_atoms": {"50 K": 1.6, "100 K": 8.1, "200 K": 20.8, "298 K": 29.7, "600 K": 46.5, "1000 K": 59.1}, "isochoric_heat_capacity_J_per_K_mol_atoms": {"50 K": 4.7, "100 K": 14.3, "200 K": 21.4, "298 K": 23.2, "600 K": 24.5, "1000 K": 24.8}, "isochoric_specific_heat_at_298_K_J_per_g_K": 0.335, "mean_on_site_force_constant_N_per_m": {"Co": 126, "Ru": 234}, "rms_displacement_along_one_axis_at_298_K_Å": {"Co": 0.071, "Ru": 0.057}, "rms_displacement_along_one_axis_at_0_K_Å": {"Co": 0.041, "Ru": 0.032}, "rms_displacement_by_axis_at_298_K_Å": {"Co": {"c": 0.067, "perpendicular to c": 0.073}, "Ru": {"c": 0.072, "perpendicular to c": 0.048}}}, "structure": {"cell": {"a": 2.574, "c": 8.062}, "sites": [["Co", "1a", 0, 0, 0], ["Co", "2h", "1/3", "2/3", 0.2428], ["Ru", "1b", 0, 0, 0.5]], "relaxed_in": "r²SCAN", "starting_structure": "an ordered model of a disordered alloy, made by putting other elements into a structure from the Materials Project or the Crystallography Open Database and relaxing it with the learned potential PET-OMat"}, "ground_state": {"method": "r²SCAN", "program": "dft", "energy_above_hull_meV_per_atom": 150, "magnetic_order": "antiferromagnetic"}, "notes_on_the_results": {"notes": ["For the interpolation, each force constant is shared among its pair's periodic images, with weights that fall as the seventh power of their distance, and the shares are then adjusted to meet Born and Huang's conditions of rotational invariance and zero stress. That leaves the modes at the superlattice's own wavevectors as they were calculated.", "The structure was relaxed with older ones.", "The zone's boundary is listed only where a wave doubles the cell. The softest mode there has 53% of its kinetic energy on Ru and 47% on Co, and moves the atoms mostly perpendicular to c. Ru moves furthest.", "The spectrum has no gap wider than 6 cm⁻¹.", "The forces are those of its calculated antiferromagnetic order at 0 K.", "The dispersion's lines are in the reciprocal axes of the conventional cell, and run from Γ up to the wave that doubles the primitive cell. A point with * is interpolated, which is least sure for the lowest branches, and can make a real mode imaginary, or an imaginary one real.", "The remaining notes are on the crystal's structure and ground state.", "Another structure of this formula, one built by analogy with a form of RuIr₃, in space group I4/mmm, lies 11 meV per atom below the crystal."]}, "run_times": {"this_property": ["r²SCAN single point, 28 runs (spin-polarised): from 19 s (8 atoms, 2,304 k-points) to 22 min (32 atoms, 576 k-points) on 16 vCPUs (Intel Xeon), summing to 5.5 h.", "r²SCAN single point, 4 runs (8 atoms, 2,304 k-points, spin-polarised): 4.4 to 6.8 min each on 8 vCPUs (Intel Xeon), summing to 22 min.", "phonopy, phonon spectrum and thermal properties from given force constants, 2 runs (4 atoms): 1 s each on 1 vCPU (Intel Xeon).", "phonopy, phonon density of states from given force constants (4 atoms): 1 s on 1 vCPU (Intel Xeon).", "phonopy, phonon dispersion from given force constants (4 atoms): 1 s on 1 vCPU (Intel Xeon).", "Together these used 91 vCPU-hours."]}}